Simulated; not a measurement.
{"formula": "RaCN2", "space_group": "R-3m", "property": "refractive index and optical absorption", "method": {"name": "r²SCAN by independent particles, moved to HSE06's gap, without excitons, local fields, phonons or spin–orbit coupling", "program": "dft", "known_error": "In our tests on 54 crystals with direct gaps over 1.2 eV, it missed the refractive index measured below the gap by 3% on average, while Abbe numbers were about a quarter too high, and absorption near the edge was often only half the measured."}, "notes": ["Local fields, which are strong in a molecule or a molecular ion, would lower the index most along its bonds, and can halve the birefringence.", "The onsets share the error of HSE06's gap. In our tests on 150 semiconductors to which it gave 1 to 4 eV, HSE06 missed the measured gap by 0.3 eV on average, and was up to about 1 eV too narrow in ionic ones.", "The remaining notes are on the crystal's structure and ground state.", "Nearly all the compounds of Ra from which the hull is built are copies of like elements' compounds, so a missing competing phase is likelier than usual.", "The gap in r²SCAN is typically 20 to 30% too narrow, by our tests.", "With spin–orbit coupling a gap in r²SCAN is usually too narrow, so it needn't be nearer the real one than the gap without."], "caution": "The crystal's structure or ground state is in some doubt; see the notes after the results.", "values": {"refractive_index_at_long_wavelengths": 1.78, "electronic_permittivity": 3.15, "refractive_index_at_589_nm": 1.81, "refractive_index_at_589_nm_by_polarisation": {"across c": 1.65, "along c": 2.09}, "birefringence_at_long_wavelengths": 0.403, "birefringence_at_589_nm": 0.441, "abbe_number": 32, "onset_of_direct_absorption_at_1_per_μm_eV": 4.71, "onset_above_band_gap_eV": 1.12, "onset_of_direct_absorption_at_10_per_μm_eV": 5.42, "direct_absorption_at_589_nm_per_μm": 0, "efficiency_of_an_ideal_solar_cell_0.5_μm_thick_by_direct_absorption_percent": 0.0}, "structure": {"cell": {"a": 4.453, "c": 15.469}, "sites": [["Ra", "3a", 0, 0, 0], ["C", "3b", 0, 0, 0.5], ["N", "6c", 0, 0, 0.4203]], "relaxed_in": "r²SCAN", "starting_structure": "a guess, made by putting other elements into another crystal's structure, with its cell estimated from like compounds, by learned potentials and a fit to DFT's volumes"}, "ground_state": {"method": "r²SCAN", "program": "dft", "energy_above_hull_meV_per_atom": 13, "magnetic_order": "none"}, "notes_on_the_results": {"notes": ["Every transition is moved up by 0.88 eV, which makes the least direct gap 4.65 eV, as in HSE06. The band gap in HSE06 is 3.59 eV, and without phonons nothing is absorbed between the two.", "The transition across r²SCAN's least direct gap, at Γ, is forbidden or nearly so: its Kane energy 2|p|²/m is under 0.01 eV. No transition at that point up to 3.0 eV higher has a mean Kane energy of 1 eV.", "The polarisations' onsets lie close together: their spread, from where one reaches 1 per μm to where all do, is 0.07 eV.", "Up to 12 eV, the mean ε₂, smoothed by 0.1 eV, has peaks of 1.7 at 5.7 eV, 4.4 at 7.6 eV and 2.5 at 10.5 eV.", "Spin–orbit coupling, which is left out, narrows the band gap by 0.14 eV, but hardly changes the least direct one.", "The remaining notes are on the crystal's structure and ground state.", "The crystal lies 13 meV per atom above another structure of this formula, one built by analogy with a form of SrCN₂, in space group Pnma."]}, "run_times": {"this_property": ["HSE06 single point with band energies (4 atoms, 100 k-points, bands at 3 k-points): 12 s on 16 vCPUs (Intel Xeon).", "r²SCAN single point with independent-particle optics, 2 runs (4 atoms, 196 k-points): 8 s (1 k-point for the optics, 15 empty bands) and 36 s (23 empty bands, k·p interpolation between the k-points) on 4 vCPUs (Intel Xeon).", "Together these used 6.1 vCPU-minutes."]}}